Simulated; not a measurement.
{"property": "hyperfine couplings of a paramagnetic defect, as ESR and ENDOR would see them", "host": "zinc-blende InP", "formula": "InP", "defect": "Li on a site of In", "symbol": "Li_In", "charge": -1, "spin_S": "1/2", "method": "Every coupling is calculated by DFT, and not measured, in the plane-wave PAW program VASP 6.6.1 (a patched build), with the tensors as in Szász, Hornos, Marsman and Gali (Phys. Rev. B 88, 075202). Each is under its method's name: the screened hybrid HSE06; DD-PBE0, an unscreened hybrid with a share of 1/ε∞ = 0.103 of exact exchange (with ε∞ from r²SCAN in our DFT code); the meta-GGA r²SCAN; or the GGA PBEsol. With less exact exchange a trapped carrier tends to spread further. The cell has 216 sites, on r²SCAN's lattice from our DFT code, with one mean-value k-point, a cutoff of 435 eV and the PAW files In, Li_sv_GW and P_GW. The starting structure and the spin came from an earlier search over sites, shapes and spins, in r²SCAN and HSE06 in our DFT code. HSE06 relaxed it at that spin, aiming at forces under 0.05 eV/Å. Each method was then made self-consistent at that one structure and spin, from HSE06's orbitals. To show the one k-point's error, which is probably smaller in the hybrids, PBEsol was also run on a 2×2×2 Monkhorst–Pack mesh. It leaves out the frozen core's polarisation at In and P. No quadrupole coupling is given for In, as the field gradient there depends too much on the PAW file or on spin–orbit coupling. The calculation is scalar-relativistic, with no spin–orbit coupling, and so has no g shift and no orbital term. It has no vibrations either. Nuclear spins, moments and abundances are from EasySpin's table, after Stone (IAEA INDC(NDS)-0658 and 0650).", "lab_check": "For nuclei other than transition-metal guests' own, the method passed its check against 73 measured couplings of 45 centres: HSE06's median error in a coupling's size was 7%, with 65 within 30%. DD-PBE0's was 7%, r²SCAN's 10% and PBEsol's 19%. HSE06's median error in 16 measured quadrupole couplings' sizes was 8%, and 58 of 71 centres had the point group of their source's model. Signs weren't checked, and many of the measured values were read from abstracts or from others' tables. Another 8 measured centres have no finished calculation.", "known_error": "In tests in HSE06 on a few centres, the largest coupling of the atom with the most spin changed by up to 7% in a cell twice as large (5 centres, in SiC, AlN, Si₃N₄ and HfO₂), by up to 3% with a higher cutoff and finer grids (9 centres), and by under 1% when relaxed further (10). In the first two of those tests, weaker couplings changed by up to 11% and 6%. All of those were at the Γ point. For five more centres in smaller cells of InGaZnO₄, In₂O₃ and ZnO, three of them at a mean-value point, the higher cutoff and finer grids changed none by over 4%. In narrower gaps the spin reaches further, and the errors are larger: for Se⁺ in Si, in PBEsol, 512 sites on a mesh changed the nearest Si's coupling by about 20%, and a weaker one by over a factor of two. Each PAW file was tested on a few small radicals or free ions, against all-electron X2C in PySCF in the same functional, with the coupling's operator by our own code. Each isotope below has VASP's error in a for the worst test with s-like spin, and for the worst with pure p or d spin, whose a comes from polarisation alone, where there was such a test. Those errors are percentages of the all-electron HSE06 value, and a positive one lies on the side away from zero. With p or d spin, much of r²SCAN's and PBEsol's difference from HSE06 in a is this error in the core's treatment, so b and the atoms' spins compare the functionals more fairly. The field gradients weren't tested in that way. Quadrupole couplings of B, Zn, Ga, Ge and In may be somewhat off. Searching 47 defects again, with three times the random moves, found a state that was over 0.1 eV lower at 5 of their 154 stable charges (3%), all in oxides.", "definitions": "Couplings are for H = S·A·I, with the state's whole spin S, and include the sign of the isotope's magnetic moment. The isotropic part a is the contact term. The axial part b is half of the dipolar principal value of largest size, so an axial tensor has a + 2b along its axis and a − b across it. At g = 2, 28.0 MHz splits a line by 1 mT. Vzz is the electric field gradient's principal value of largest size, and η is |Vxx − Vyy|/|Vzz|. In the methods other than HSE06, b and Vzz are from the principal values whose axes lie nearest to HSE06's. An atom's spin is the net spin, in electrons, of all the space that is nearer to it than to any other atom, so a vacancy's is shared among its neighbours. The parts by angular momentum are those within its PAW sphere, which misses much of a diffuse orbital and can take in some of a neighbour's. Places are in Å from the defect's middle. They and the axes are in the Cartesian frame of the primitive cell below. A small v is a vacancy.", "notes": ["In PBEsol on the mesh a level is partly filled, or a filled one lies above an empty one, so there the state isn't a gapped ground state at this spin.", "The quadrupole coupling of Li may be somewhat too large. "], "structure_in_HSE06": {"in_words": "One Li lies on a 4-fold site of In, with 4 P at 2.41 to 2.78 Å.", "atoms_as_element_x_y_z_spin": ["Li 0.00 0.00 0.00 0.05", "P -1.49 1.34 -1.35 0.03", "P 1.34 1.35 1.49 0.03", "P 1.34 -1.49 -1.35 0.03", "P -1.60 -1.61 1.60 0.58"]}, "spin_on_all_atoms_by_element": {"HSE06": {"In": 0.02, "Li": 0.05, "P": 0.93}, "DD-PBE0": {"In": 0.03, "Li": 0.04, "P": 0.93}, "r²SCAN": {"In": 0.02, "Li": 0.04, "P": 0.94}, "PBEsol": {"In": 0.06, "Li": 0.03, "P": 0.91}, "PBEsol on the mesh": {"In": 0.06, "Li": 0.03, "P": 0.91}}, "isotopes": {"⁷Li": {"I": "3/2", "γ/2π_MHz/T": 16.548, "Q_barn": -0.04, "natural_abundance_percent": 92.41, "tests_on_radicals": {"with s-like spin": {"all_electron_a_in_HSE06_MHz": 385, "VASP's_error_percent": {"HSE06": -5, "r²SCAN": -7, "PBEsol": -4}}}}, "³¹P": {"I": "1/2", "γ/2π_MHz/T": 17.251, "natural_abundance_percent": 100.0, "tests_on_radicals": {"with s-like spin": {"all_electron_a_in_HSE06_MHz": 1159, "VASP's_error_percent": {"HSE06": 2, "r²SCAN": -4, "PBEsol": 3}}, "with pure p spin": {"all_electron_a_in_HSE06_MHz": 131, "VASP's_error_percent": {"HSE06": 14, "r²SCAN": -21, "PBEsol": 31}}, "VASP's_error_in_b_in_HSE06_percent": -1}}, "¹¹⁵In": {"I": "9/2", "γ/2π_MHz/T": 9.386, "Q_barn": 0.77, "natural_abundance_percent": 95.71, "tests_on_radicals": {"with s-like spin": {"all_electron_a_in_HSE06_MHz": 3007, "VASP's_error_percent": {"HSE06": -1, "r²SCAN": 1, "PBEsol": 4}}, "with pure p spin": {"all_electron_a_in_HSE06_MHz": -489, "VASP's_error_percent": {"HSE06": 8, "r²SCAN": 53, "PBEsol": 2}}, "VASP's_error_in_b_in_HSE06_percent": 2}}}, "about_the_shells": "No symmetry was imposed on the runs. The approximate point group has those of the crystal's operations that keep the nearby atoms within 0.07 Å (0.2 Å in a flexible network, if its bonds match), and the main spins and their couplings within 15%, in HSE06 or on a mesh if one was run. Spins and tensors are averaged over it, since the supercell and its k-point often have less symmetry than the defect. Where they split like nuclei by more than that, the group found is too low. A shell is the nuclei of one element that lie about as far from the defect's middle and whose principal values match within about 5% of the largest, by symmetry or by chance. Its values are their mean, and its place, neighbours and axis are those of one of them. Only the defect's own atoms, those with the most spin and the most strongly coupled are given, and none that lies nearly as close to the defect's image in the next cell. The values are for one frozen structure, whose spin can be gathered on fewer atoms than ESR finds. A real centre that hops or tunnels between like distortions shows their average, and one on another of the host's sites may differ.", "approximate_point_group": "C3v", "shells": [{"nucleus": "⁷Li", "count": 1, "role": "the defect's own", "place_Å": "0.00 0.00 0.00", "from_the_nearest_atom_with_the_most_spin_Å": 2.78, "neighbours": "4 P at 2.41 to 2.78 Å", "spin_on_each_atom": {"HSE06": 0.05, "DD-PBE0": 0.041, "r²SCAN": 0.038, "PBEsol": 0.032, "PBEsol on the mesh": 0.032}, "spin_in_its_sphere_in_HSE06": {"p": 0.002}, "isotropic_a_MHz": {"HSE06": -3.63, "DD-PBE0": -2.7, "PBEsol": -1.53, "PBEsol on the mesh": -1.46}, "axial_b_MHz": {"HSE06": 1.89, "DD-PBE0": 1.46, "r²SCAN": 1.39, "PBEsol": 1.01, "PBEsol on the mesh": 0.92}, "principal_values_in_HSE06_MHz": [-5.52, -5.52, 0.14], "axis_of_b_in_HSE06": "-0.58 -0.58 0.58", "quadrupole_coupling_eQVzz/h_MHz": {"HSE06": -0.19, "DD-PBE0": -0.16, "r²SCAN": -0.18, "PBEsol": -0.13, "PBEsol on the mesh": -0.12}}, {"nucleus": "³¹P", "count": 1, "role": "the one with the most spin in HSE06", "place_Å": "-1.60 -1.61 1.60", "neighbours": "3 In at 2.56 Å and 1 Li at 2.78 Å", "spin_on_each_atom": {"HSE06": 0.577, "DD-PBE0": 0.452, "r²SCAN": 0.446, "PBEsol": 0.321, "PBEsol on the mesh": 0.301}, "spin_in_its_sphere_in_HSE06": {"s": 0.012, "p": 0.304}, "isotropic_a_MHz": {"HSE06": 123, "DD-PBE0": 82.0, "r²SCAN": 172, "PBEsol": 84.1, "PBEsol on the mesh": 77.4}, "axial_b_MHz": {"HSE06": 195, "DD-PBE0": 154, "r²SCAN": 149, "PBEsol": 108, "PBEsol on the mesh": 99.3}, "principal_values_in_HSE06_MHz": [514, -72.2, -72.2], "axis_of_b_in_HSE06": "-0.58 -0.58 0.58"}, {"nucleus": "¹¹⁵In", "count": 3, "place_Å": "-3.01 -3.01 -0.01", "from_the_nearest_atom_with_the_most_spin_Å": 2.56, "neighbours": "4 P at 2.55 to 2.58 Å", "spin_on_each_atom": {"HSE06": 0.0, "DD-PBE0": 0.001, "r²SCAN": -0.001, "PBEsol": 0.003, "PBEsol on the mesh": 0.004}, "spin_in_its_sphere_in_HSE06": {"s": -0.005, "p": -0.005, "d": 0.009}, "isotropic_a_MHz": {"HSE06": -108, "DD-PBE0": -85.8, "r²SCAN": -86.8, "PBEsol": -54.3, "PBEsol on the mesh": -50.8}, "axial_b_MHz": {"HSE06": -3.0, "DD-PBE0": -2.52, "r²SCAN": -2.58, "PBEsol": -1.67, "PBEsol on the mesh": -1.45}, "principal_values_in_HSE06_MHz": [-114, -108, -103]}, {"nucleus": "³¹P", "count": 3, "place_Å": "-1.52 -4.48 4.48", "from_the_nearest_atom_with_the_most_spin_Å": 4.07, "neighbours": "4 In at 2.56 to 2.57 Å", "spin_on_each_atom": {"HSE06": 0.051, "DD-PBE0": 0.051, "r²SCAN": 0.05, "PBEsol": 0.044, "PBEsol on the mesh": 0.04}, "spin_in_its_sphere_in_HSE06": {"s": 0.002, "p": 0.03}, "isotropic_a_MHz": {"HSE06": 20.7, "DD-PBE0": 14.9, "r²SCAN": 26.9, "PBEsol": 17.0, "PBEsol on the mesh": 15.9}, "axial_b_MHz": {"HSE06": 19.7, "DD-PBE0": 19.4, "r²SCAN": 18.8, "PBEsol": 16.5, "PBEsol on the mesh": 14.2}, "principal_values_in_HSE06_MHz": [60.1, 1.23, 0.77], "axis_of_b_in_HSE06": "-0.36 -0.66 0.66"}, {"nucleus": "³¹P", "count": 3, "place_Å": "1.34 -1.49 -1.35", "from_the_nearest_atom_with_the_most_spin_Å": 4.17, "neighbours": "1 Li at 2.42 Å and 3 In at 2.51 to 2.53 Å", "spin_on_each_atom": {"HSE06": 0.025, "DD-PBE0": 0.03, "r²SCAN": 0.031, "PBEsol": 0.03, "PBEsol on the mesh": 0.032}, "spin_in_its_sphere_in_HSE06": {"s": 0.001, "p": 0.015}, "isotropic_a_MHz": {"HSE06": 22.8, "DD-PBE0": 18.3, "r²SCAN": 26.6, "PBEsol": 16.0, "PBEsol on the mesh": 17.1}, "axial_b_MHz": {"HSE06": 9.35, "DD-PBE0": 11.0, "r²SCAN": 11.0, "PBEsol": 10.5, "PBEsol on the mesh": 8.67}, "principal_values_in_HSE06_MHz": [41.5, 13.6, 13.4], "axis_of_b_in_HSE06": "-0.71 -0.01 0.71"}, {"nucleus": "¹¹⁵In", "count": 3, "place_Å": "-3.00 -5.96 2.99", "from_the_nearest_atom_with_the_most_spin_Å": 4.78, "neighbours": "4 P at 2.55 to 2.56 Å", "spin_on_each_atom": {"HSE06": -0.002, "DD-PBE0": -0.001, "r²SCAN": -0.002, "PBEsol": 0.0, "PBEsol on the mesh": 0.0}, "spin_in_its_sphere_in_HSE06": {"s": -0.001, "p": -0.002, "d": 0.001}, "isotropic_a_MHz": {"HSE06": -20.5, "DD-PBE0": -20.4, "r²SCAN": -22.0, "PBEsol": -16.8, "PBEsol on the mesh": -15.0}, "axial_b_MHz": {"HSE06": -0.37, "DD-PBE0": -0.38, "r²SCAN": -0.57, "PBEsol": -0.4, "PBEsol on the mesh": -0.31}, "principal_values_in_HSE06_MHz": [-21.2, -20.2, -20.0], "axis_of_b_in_HSE06": "0.71 0.00 0.71"}, {"nucleus": "¹¹⁵In", "count": 3, "place_Å": "-5.96 -5.96 0.04", "from_the_nearest_atom_with_the_most_spin_Å": 6.35, "neighbours": "4 P at 2.56 to 2.57 Å", "spin_on_each_atom": {"HSE06": 0.004, "DD-PBE0": 0.004, "r²SCAN": 0.003, "PBEsol": 0.003, "PBEsol on the mesh": 0.003}, "spin_in_its_sphere_in_HSE06": {"p": 0.005, "d": 0.002}, "isotropic_a_MHz": {"HSE06": -11.4, "DD-PBE0": -12.8, "r²SCAN": -13.3, "PBEsol": -7.22, "PBEsol on the mesh": -5.71}, "axial_b_MHz": {"HSE06": 3.15, "DD-PBE0": 2.83, "r²SCAN": 2.62, "PBEsol": 2.34, "PBEsol on the mesh": 2.16}, "principal_values_in_HSE06_MHz": [-14.9, -14.3, -5.15], "axis_of_b_in_HSE06": "0.58 0.58 0.56"}, {"nucleus": "¹¹⁵In", "count": 3, "place_Å": "2.84 2.84 0.11", "from_the_nearest_atom_with_the_most_spin_Å": 6.46, "neighbours": "4 P at 2.53 to 2.58 Å", "spin_on_each_atom": {"HSE06": 0.006, "DD-PBE0": 0.006, "r²SCAN": 0.006, "PBEsol": 0.006, "PBEsol on the mesh": 0.006}, "spin_in_its_sphere_in_HSE06": {"p": 0.007, "d": 0.002}, "isotropic_a_MHz": {"HSE06": 4.08, "DD-PBE0": -1.12, "r²SCAN": -0.8, "PBEsol": 1.83, "PBEsol on the mesh": 2.6}, "axial_b_MHz": {"HSE06": 4.25, "DD-PBE0": 4.84, "r²SCAN": 4.89, "PBEsol": 4.63, "PBEsol on the mesh": 3.81}, "principal_values_in_HSE06_MHz": [12.6, -0.26, -0.1], "axis_of_b_in_HSE06": "-0.56 -0.56 0.60"}], "agreement_between_methods": {"about": "Each is against HSE06. The overlap is 1 − Σ|s − s′|/Σ(|s| + |s′|) over all atoms, and is 1 where their spins are the same. The counts and the mean are over the shells above that have a principal value of 5 MHz or more in HSE06, and the mean is of the changes' sizes, in the principal value whose axis lies nearest to that of HSE06's largest.", "DD-PBE0": {"overlap_of_the_atoms'_spins": 0.87, "shells_with_the_same_sign_of_a": "7 of 8", "same_strongest_shell": true, "mean_change_in_the_largest_principal_value_percent": 15}, "r²SCAN": {"overlap_of_the_atoms'_spins": 0.85, "shells_with_the_same_sign_of_a": "6 of 7", "same_strongest_shell": true, "mean_change_in_the_largest_principal_value_percent": 14}, "PBEsol": {"overlap_of_the_atoms'_spins": 0.71, "shells_with_the_same_sign_of_a": "8 of 8", "same_strongest_shell": true, "mean_change_in_the_largest_principal_value_percent": 30}}, "host_crystal": {"space_group": "F-43m", "primitive_cell_Å": ["2.9534 -2.9534 0.0000", "-2.9534 0.0000 -2.9533", "2.9534 2.9534 0.0000"], "supercell_matrix": [[-3, -6, -3], [-3, 0, 3], [-3, 0, -3]], "nearest_image_Å": 17.7}, "run_times": ["a rough start in PBEsol or PBEsol+U, an HSE06 relaxation, and the couplings in HSE06 and then in the three other methods, and in PBEsol on a mesh, in VASP (216 atoms): 34,583 s on 32 vCPUs (AMD EPYC)."]}